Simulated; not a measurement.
{"material": "amorphous SiO₂/largely crystalline HfO₂ with an oxide layer of 75% Cs and 25% Pb", "family": "dipole layers between amorphous silica and largely crystalline hafnia", "design": {"dopant": "Cs", "codopant": "Pb", "share": 25}, "added_cations_1e14_per_cm2": {"Cs": 5.44, "Pb": 1.81}, "method": "Learned potentials made this structure. NEP89 quenched the two films, and PET-MAD relaxed them, and then, with every mass set to 25 u, melted the middle of the stack at 5000 K, held it at 3200 K for 4.5 ps, cooled it to 1400 K in 9 ps and then to 100 K, and relaxed it. r²SCAN at 500 eV (PAW, Γ point, dipole correction) then relaxed it for up to 12 steps, towards 0.12 eV/Å. Atoms tagged 0 stayed where the potentials put them, and those tagged 2 moved as one body. The undoped stacks' and crystalline oxides' values were calculated beforehand in the DFT code, with the same PAW files. A threshold shift is the vacuum step of a blank, which is the same stack with a layer of HfO₂, less this stack's.", "check_against_measurements": "This method missed its check: for six elements, differences between mean shifts were 0.32 V off, where 0.25 was allowed and predicting no change gives 0.44. That supports a large change's direction, and not its size. The other quantities are unchecked. No measured shift was compared for Cs. No measured shift was compared for Pb.", "limits": "There is no silicon channel, gate metal or fixed charge, and the layer was put at the interface by hand. The potentials have no explicit long-range electrostatics. PET-MAD's energies favour large dipoles more than r²SCAN's do, so it probably exaggerates differences between layers. The slab's free faces can set its gap. The melt's height is fixed by an assumed volume for each oxide, which the added thickness mostly repeats.", "note": "This is one small glass. Its step scatters from glass to glass by 0.6 to 1.2 V, depending on the layer, so only the mean of many is a prediction. A state's shares are as the DFT code divides it among the atoms, and another division would give other shares.", "zero_of_the_shifts": "The blank only adds HfO₂ to HfO₂, which should shift nothing, yet its vacuum step lies 0.26 ± 0.05 V from that of the stack with no layer, for an unknown cause. So the zero of these shifts is unsure by about that much, and those from the blank were mostly more negative than the measured ones.", "threshold_shift_of_all_cells_V": {"mean": -2.036, "standard_error": 0.105, "cells": 127, "mean_from_the_stack_with_no_layer": -1.767}, "r2SCAN": {"vacuum_step_hafnia_less_silica_eV": 0.54, "slab_gap_eV": 2.943, "highest_filled_state_shares": {"O": 0.94, "Si": 0.0, "Hf": 0.04, "Cs": 0.02, "Pb": 0.0}, "lowest_empty_state_shares": {"O": 0.56, "Si": 0.41, "Hf": 0.0, "Cs": 0.03, "Pb": 0.0}, "threshold_shift_V": -1.424, "largest_force_left_eV_per_angstrom": 0.147, "dopants": {"Cs": {"effective_coordination_number": 5.64, "oxygen_bond_angstrom": 3.069, "share_of_its_oxygens_on_Si": 0.35, "share_of_its_oxygens_on_Hf": 0.69}, "Pb": {"effective_coordination_number": 2.97, "oxygen_bond_angstrom": 2.312, "share_of_its_oxygens_on_Si": 0.29, "share_of_its_oxygens_on_Hf": 0.71}}, "Si_O_Si_bridges": 46, "oxygens_on_one_Si": 4, "O_O_bonds": 0}, "structure_from_the_learned_potentials": {"cell_angstrom": [10.5, 10.5, 30.0], "elements": "O Si O O O O Si O O O Si O O Si O O Si Si Si O O Si O O O Si Si O Si O O O Si O O Si Si O O Si O Si O Si O O O O Si Si O O Si O O Si O O Si O O O O O O O Si O O O Si O O O Hf O O O O O Hf O O Hf O O Hf O O O Hf O O O Hf O O O Hf O Hf O O O O O O O O O O O Hf O O Hf Hf Hf O O Hf O O Hf Hf Hf Hf Hf Hf Hf O O O Hf Hf Hf O O O O O O Hf O Cs O O Cs O O O Cs Pb Cs Cs Cs Pb", "tags": "0100100010110011011101001011001101001001100010000001001000010111011011111122122211121122122121122121112221121222221121222221212221111111211112121111111111111", "positions_angstrom": [[7.891, 5.193, 6.313], [9.339, 1.775, 10.34], [6.822, 0.282, 8.043], [1.609, 0.13, 7.993], [1.687, 1.618, 10.307], [0.536, 1.276, 5.872], [8.693, 3.921, 6.977], [8.406, 7.182, 8.014], [2.096, 3.81, 15.256], [0.491, 7.145, 7.907], [8.946, 4.618, 10.079], [7.797, 1.801, 9.86], [2.058, 3.404, 5.363], [9.74, 7.282, 8.953], [9.729, 6.048, 10.091], [6.901, 8.759, 9.906], [4.563, 2.6, 8.252], [2.937, 5.053, 14.687], [3.421, 4.753, 11.699], [7.438, 4.75, 10.672], [5.439, 8.671, 7.746], [9.68, 9.372, 11.419], [3.94, 5.146, 5.224], [1.858, 6.798, 5.634], [3.022, 5.528, 10.271], [4.308, 0.776, 5.923], [6.141, 5.679, 10.872], [0.277, 8.914, 12.416], [6.03, 9.64, 8.897], [7.02, 7.79, 5.84], [5.325, 9.088, 11.986], [4.509, 4.795, 15.033], [7.302, 1.797, 8.309], [9.74, 8.632, 9.899], [4.41, 7.724, 5.479], [0.564, 7.515, 6.31], [6.791, 8.486, 11.497], [9.622, 7.086, 5.682], [4.414, 2.258, 5.174], [3.138, 1.835, 10.94], [9.59, 0.547, 11.337], [1.221, 1.483, 8.796], [6.127, 2.892, 8.349], [3.434, 6.524, 5.96], [5.058, 4.837, 11.741], [3.928, 3.719, 7.297], [5.436, 10.142, 5.566], [4.317, 1.161, 7.515], [8.194, 6.815, 6.434], [3.628, 3.622, 5.708], [8.135, 2.38, 7.025], [2.775, 5.406, 13.035], [0.884, 2.815, 6.292], [3.536, 6.479, 7.57], [10.112, 1.475, 8.957], [1.424, 10.497, 6.372], [8.848, 4.271, 8.538], [2.868, 0.084, 5.635], [5.616, 8.594, 6.129], [9.626, 3.333, 10.865], [0.703, 9.109, 6.053], [6.681, 6.903, 11.792], [3.096, 3.127, 11.928], [4.872, 10.349, 9.726], [10.112, 3.799, 6.204], [4.057, 2.445, 9.765], [3.822, 6.623, 9.251], [1.507, 2.741, 7.809], [5.395, 6.207, 9.52], [8.145, 9.068, 12.114], [4.162, 9.499, 10.891], [3.612, 8.116, 10.098], [2.466, 6.415, 15.512], [6.767, 9.007, 17.648], [10.146, 0.58, 23.296], [8.398, 9.963, 23.009], [9.943, 0.647, 21.136], [6.646, 9.641, 24.821], [8.397, 7.24, 22.817], [8.393, 1.99, 22.81], [6.684, 4.781, 19.223], [4.871, 0.251, 19.174], [2.874, 8.901, 17.501], [4.895, 8.494, 24.398], [10.164, 6.471, 21.056], [9.697, 9.961, 17.326], [1.394, 8.496, 24.402], [1.394, 4.717, 23.012], [5.137, 6.079, 18.933], [4.895, 9.964, 23.007], [8.394, 3.241, 24.396], [7.445, 1.169, 18.846], [8.396, 4.715, 23.01], [1.768, 6.249, 18.882], [8.299, 7.255, 20.628], [3.146, 1.949, 24.765], [3.15, 7.2, 24.774], [8.27, 8.359, 15.491], [6.645, 5.829, 23.301], [3.188, 0.781, 21.077], [8.68, 8.188, 17.418], [9.804, 2.035, 19.041], [4.893, 4.716, 23.01], [6.642, 7.201, 24.769], [6.644, 1.949, 24.764], [3.122, 5.944, 21.234], [1.081, 8.997, 19.774], [4.891, 7.241, 22.814], [3.432, 8.358, 20.429], [4.893, 1.99, 22.81], [10.141, 1.948, 24.768], [1.394, 9.965, 23.009], [3.144, 0.58, 23.295], [1.392, 7.243, 22.819], [3.432, 0.339, 11.606], [8.471, 1.986, 20.546], [8.396, 8.493, 24.4], [2.951, 9.959, 19.267], [3.144, 9.642, 24.822], [1.391, 1.992, 22.812], [4.894, 3.241, 24.396], [10.147, 9.64, 24.825], [10.142, 7.198, 24.778], [1.562, 7.22, 20.634], [10.144, 5.831, 23.304], [10.396, 0.126, 19.13], [1.393, 3.243, 24.398], [6.647, 0.578, 23.294], [3.144, 5.831, 23.302], [6.71, 9.823, 19.37], [8.721, 8.998, 19.578], [4.973, 1.902, 16.412], [6.704, 0.813, 21.172], [6.799, 1.935, 17.086], [4.845, 6.965, 20.662], [4.928, 1.67, 20.703], [6.644, 4.389, 24.823], [6.906, 3.871, 17.416], [10.426, 7.254, 16.903], [8.07, 6.473, 18.767], [6.688, 5.916, 21.145], [10.144, 4.388, 24.826], [1.826, 7.257, 17.22], [3.143, 4.389, 24.825], [2.41, 0.742, 15.442], [7.871, 1.462, 15.563], [1.686, 0.802, 18.556], [6.086, 2.53, 13.447], [8.135, 3.862, 20.253], [5.248, 3.325, 19.749], [6.409, 8.366, 20.68], [1.649, 3.393, 20.283], [9.263, 10.276, 15.032], [10.027, 4.161, 17.138], [10.142, 6.572, 13.718], [5.379, 7.688, 15.501], [4.012, 3.804, 17.036]]}, "structure_after_r2SCAN": {"cell_angstrom": [10.5, 10.5, 30.0], "elements": "O Si O O O O Si O O O Si O O Si O O Si Si Si O O Si O O O Si Si O Si O O O Si O O Si Si O O Si O Si O Si O O O O Si Si O O Si O O Si O O Si O O O O O O O Si O O O Si O O O Hf O O O O O Hf O O Hf O O Hf O O O Hf O O O Hf O O O Hf O Hf O O O O O O O O O O O Hf O O Hf Hf Hf O O Hf O O Hf Hf Hf Hf Hf Hf Hf O O O Hf Hf Hf O O O O O O Hf O Cs O O Cs O O O Cs Pb Cs Cs Cs Pb", "tags": "0100100010110011011101001011001101001001100010000001001000010111011011111122122211121122122121122121112221121222221121222221212221111111211112121111111111111", "positions_angstrom": [[7.891, 5.193, 6.313], [9.351, 1.768, 10.33], [6.822, 0.282, 8.043], [1.609, 0.13, 7.993], [1.677, 1.623, 10.303], [0.536, 1.276, 5.872], [8.693, 3.921, 6.977], [8.406, 7.182, 8.014], [2.181, 3.77, 15.021], [0.491, 7.145, 7.907], [8.982, 4.616, 10.076], [7.809, 1.809, 9.849], [2.058, 3.404, 5.363], [9.74, 7.282, 8.953], [9.768, 6.044, 10.07], [6.907, 8.762, 9.89], [4.563, 2.6, 8.252], [3.058, 5.014, 14.538], [3.464, 4.715, 11.619], [7.483, 4.764, 10.654], [5.439, 8.671, 7.746], [9.697, 9.354, 11.384], [3.94, 5.146, 5.224], [1.858, 6.798, 5.634], [3.053, 5.474, 10.184], [4.308, 0.776, 5.923], [6.166, 5.666, 10.826], [0.337, 8.876, 12.317], [6.03, 9.64, 8.897], [7.02, 7.79, 5.84], [5.343, 9.094, 11.962], [4.632, 4.72, 14.816], [7.302, 1.797, 8.309], [9.725, 8.648, 9.847], [4.41, 7.724, 5.479], [0.564, 7.515, 6.31], [6.804, 8.479, 11.481], [9.622, 7.086, 5.682], [4.414, 2.258, 5.174], [3.133, 1.807, 10.938], [9.602, 0.531, 11.307], [1.221, 1.483, 8.796], [6.127, 2.892, 8.349], [3.434, 6.524, 5.96], [5.097, 4.762, 11.626], [3.928, 3.719, 7.297], [5.436, 10.142, 5.566], [4.317, 1.161, 7.515], [8.194, 6.815, 6.434], [3.628, 3.622, 5.708], [8.135, 2.38, 7.025], [2.844, 5.444, 12.898], [0.884, 2.815, 6.292], [3.536, 6.479, 7.57], [10.11, 1.48, 8.934], [1.424, 10.497, 6.372], [8.848, 4.271, 8.538], [2.868, 0.084, 5.635], [5.616, 8.594, 6.129], [9.657, 3.324, 10.847], [0.703, 9.109, 6.053], [6.662, 6.897, 11.754], [3.114, 3.104, 11.902], [4.859, 10.333, 9.709], [10.112, 3.799, 6.204], [4.04, 2.41, 9.745], [3.848, 6.605, 9.24], [1.507, 2.741, 7.809], [5.431, 6.206, 9.468], [8.169, 9.053, 12.073], [4.162, 9.476, 10.882], [3.631, 8.089, 10.087], [2.64, 6.386, 15.33], [7.011, 8.504, 17.358], [10.501, 0.138, 22.901], [8.753, 9.522, 22.614], [10.286, 0.16, 20.734], [7.001, 9.2, 24.426], [8.752, 6.798, 22.422], [8.749, 1.548, 22.414], [7.058, 4.392, 18.82], [5.264, -0.094, 18.722], [3.315, 8.636, 17.069], [5.25, 8.052, 24.003], [10.518, 6.042, 20.649], [10.025, 9.519, 16.93], [1.75, 8.054, 24.006], [1.75, 4.275, 22.616], [5.467, 5.639, 18.566], [5.25, 9.523, 22.611], [8.75, 2.799, 24.0], [7.82, 0.724, 18.48], [8.751, 4.273, 22.614], [2.139, 5.814, 18.463], [8.646, 6.821, 20.251], [3.502, 1.507, 24.37], [3.505, 6.758, 24.379], [8.492, 8.022, 15.114], [7.0, 5.387, 22.905], [3.573, 0.35, 20.673], [8.924, 7.776, 17.021], [10.169, 1.582, 18.66], [5.248, 4.275, 22.615], [6.997, 6.759, 24.374], [7.0, 1.507, 24.368], [3.479, 5.509, 20.825], [1.441, 8.374, 19.038], [5.247, 6.799, 22.419], [3.744, 7.953, 20.044], [5.248, 1.548, 22.414], [10.497, 1.506, 24.373], [1.75, 9.524, 22.613], [3.5, 0.138, 22.899], [1.747, 6.801, 22.424], [3.401, 0.296, 11.574], [8.818, 1.555, 20.152], [8.752, 8.051, 24.005], [3.363, 9.561, 18.839], [3.499, 9.2, 24.426], [1.747, 1.551, 22.416], [5.249, 2.799, 24.0], [10.502, 9.198, 24.43], [10.498, 6.756, 24.382], [1.925, 6.752, 20.231], [10.5, 5.389, 22.908], [10.715, -0.321, 18.75], [1.749, 2.802, 24.002], [7.002, 0.136, 22.898], [3.499, 5.39, 22.907], [7.076, 9.394, 19.034], [9.064, 8.562, 19.202], [4.909, 1.789, 16.241], [7.039, 0.392, 20.789], [6.728, 1.569, 16.944], [5.194, 6.565, 20.281], [5.284, 1.267, 20.322], [7.0, 3.948, 24.428], [7.215, 3.482, 17.018], [10.598, 6.766, 16.572], [8.383, 6.037, 18.399], [7.028, 5.479, 20.749], [10.5, 3.947, 24.43], [1.952, 7.134, 17.056], [3.498, 3.948, 24.43], [2.463, 0.64, 15.242], [7.621, 0.884, 15.392], [2.015, 0.369, 18.272], [6.183, 2.586, 13.484], [8.488, 3.424, 19.846], [5.633, 2.84, 19.232], [6.759, 7.948, 20.344], [1.959, 2.93, 19.919], [9.305, 10.048, 14.766], [10.27, 3.819, 16.892], [10.359, 6.35, 13.556], [5.458, 7.71, 15.125], [4.142, 3.784, 16.889]]}, "run_times": ["melt and quench of 2 cells with the learned potential PET-MAD, 64 runs (157 atoms): 2,016 to 4,639 s each on 4 vCPUs (AMD EPYC, Intel Xeon).", "r²SCAN relaxation, 127 runs (157 atoms): 111 to 1,214 s each on 16 vCPUs (AMD EPYC, Intel Xeon).", "HSE06 single point, 4 runs (157 atoms): 427 to 659 s each on 16 vCPUs (AMD EPYC)."]}